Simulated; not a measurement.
{"formula": "Sr3Ga3SbSi2O14", "space_group": "P321", "property": "surface energy and band edges", "of": {"face": "(1 1 -2 0)", "terminations": ["Ga, with 2 Sr at 0.29 Å beneath it as cut", "2 O, with 2 Ga at 0.41 Å beneath it as cut"]}, "method": {"name": "r²SCAN on a slab", "program": "dft"}, "notes": ["The cut breaks 10.9 Sr–O (2.52 to 2.92 Å) and 5.5 Ga–O (1.86 Å) bonds per nm², for the two new faces together.", "The slab's two sides differ, so its energy and stress are their means, and any pair of numbers is in the order of the terminations.", "The slab is bare and stoichiometric. A learned potential (PET-OMat) chose its cut.", "The values leave out spin–orbit coupling.", "The remaining notes are on the crystal's structure and ground state.", "The gap in r²SCAN is typically 20 to 30% too narrow, by our tests."], "caution": "Some of these results are doubtful; see the notes after them.", "structure": {"cell": {"a": 8.286, "c": 5.091}, "sites": [["Sr", "3e", 0.4324, 0, 0], ["Ga", "3f", 0.7493, 0, 0.5], ["Sb", "1a", 0, 0, 0], ["Si", "2d", "1/3", "2/3", 0.4674], ["O", "2d", "1/3", "2/3", 0.7812], ["O", "6g", 0.094, 0.2223, 0.7711], ["O", "6g", 0.1681, 0.6952, 0.3348]], "relaxed_in": "r²SCAN", "starting_structure": "a calculated one from the Materials Cloud three-dimensional crystals database, as copied in the data set Massive Atomic Diversity", "slab": {"atoms": 115, "thickness_A": 20.7, "surface_cell": {"a": 5.09, "b": 14.35, "gamma": 90.0}}}, "values": {"mean_surface_energy_J_per_m2": null, "ionisation_energy_eV": null, "electron_affinity_eV": null}, "ground_state": {"method": "r²SCAN", "program": "dft", "energy_above_hull_meV_per_atom": 0, "magnetic_order": "none"}, "notes_on_the_results": {"notes": ["As cut, the slab has an electric field inside, from a polar cut or from charge that passes between its sides, and it wasn't relaxed. Another termination of this face needn't have one. Such a field tilts a slab's levels, and makes its energy depend on its thickness. So its figures are unreliable, and none is given as a value."], "on_the_method": {"known_error": "None applies, since it gives no value."}}, "run_times": {"this_property": ["The learned potential PET-OMat, first guess at the structure, which DFT may not use (23 atoms): 8 s on 4 vCPUs (AMD EPYC).", "The learned potential PET-OMat, screening and relaxations of candidate slabs, 5 runs (at most 128 atoms): from 1.9 min (1 face) to 9.5 min (13 faces) on 16 vCPUs, summing to 20 min.", "r²SCAN relaxation in a fixed cell, 5 runs (cell with vacuum): from 44 s (46 atoms, 8 k-points, 9 steps) to 5.1 min (115 atoms, 24 k-points, 8 steps) on 16 vCPUs (AMD EPYC), summing to 9.8 min.", "r²SCAN single point, 21 runs: from 26 s (46 atoms, 12 k-points, cell with vacuum) to 10 min (138 atoms, 36 k-points, cell with vacuum) on 16 vCPUs (AMD EPYC), summing to 70 min.", "r²SCAN single point, 6 runs: from 18 s (23 atoms, 48 k-points) to 48 s (46 atoms, 6 k-points, cell with vacuum) on 4 vCPUs (AMD EPYC), summing to 3.5 min.", "r²SCAN single point with band energies (69 atoms, 12 k-points, bands at 22 k-points, cell with vacuum): 3.2 min on 16 vCPUs (AMD EPYC).", "r²SCAN single point with band energies (23 atoms, 36 k-points, bands at 1 k-point): 22 s on 4 vCPUs (AMD EPYC).", "HSE06 single point with band energies (23 atoms, 36 k-points, bands at 2 k-points): 54 s on 16 vCPUs (AMD EPYC).", "HSE06 single point (46 atoms, 6 k-points, cell with vacuum): 11 min on 16 vCPUs (AMD EPYC).", "HSE06 single point (69 atoms, 8 k-points, cell with vacuum): 59 min on 32 vCPUs (AMD EPYC).", "Together these used 62 vCPU-hours.", "These runs were for 7 cuts of its faces together."]}}